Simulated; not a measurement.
{"formula": "MgZnS2", "space_group": "Pmn2_1", "property": "large polarons", "method": {"name": "r²SCAN, by Fröhlich's model and Feynman's solution of it, from the band masses, the Born charges and the vibrations at Γ", "program": "dft", "known_error": "In our tests on six simple semiconductors and halides, the electrons' coupling lay within 20% of the value that follows from measurements in five (listed by Devreese, arXiv:cond-mat/0004497) and was half of it in CuCl (whose measured phonon we took from memory), and holes, edges of d or f bands and compounds of Pb, Bi or Po weren't tested."}, "notes": ["Masses are in electron masses, at the polar phonons' energy from each band edge, and α is the Fröhlich coupling. The model leaves out short-range forces, which can trap a carrier whatever its α.", "The remaining notes are on the crystal's structure and ground state.", "The gap in r²SCAN is typically 20 to 30% too narrow, by our tests."], "structure": {"cell": {"a": 3.906, "b": 6.812, "c": 6.344}, "sites": [["Mg", "2a", 0, 0.0871, 0], ["Zn", "2a", 0, 0.4197, 0.4992], ["S", "2a", 0, 0.0943, 0.6158], ["S", "2a", 0, 0.427, 0.1282]], "relaxed_in": "r²SCAN", "starting_structure": "a calculated one from the Alexandria database"}, "values": {"electron_frohlich_coupling": 0.736, "electron_polaron_binding_meV": 35, "electron_polaron_mass_m_e": 0.29, "hole_frohlich_coupling": 1.57, "hole_polaron_binding_meV": 75, "hole_polaron_mass_m_e": 1.7, "mean_longitudinal_polar_phonon_meV": 47}, "ground_state": {"method": "r²SCAN", "program": "dft", "energy_above_hull_meV_per_atom": 26, "magnetic_order": "none"}, "notes_on_the_results": {"notes": ["ε∞ is 4.52 and ε₀ is 7.41, and 1/ε∞ − 1/ε₀, as a mean over directions, is 0.0864. The longitudinal polar modes that screen most lie between 35 and 51 meV.", "Electrons, at Γ: the conductivity mass is 0.25, and α uses ⟨√m⟩² = 0.25. Summed over the polar modes, α is 0.74, and with a mean phonon of 47 meV the length √(ħ/2mω) is 18.2 Å. The polaron is bound by 34.8 meV, and its mass is 0.29.", "Holes, at Γ: the conductivity mass is 1.2, and α uses ⟨√m⟩² = 1.1, over 2 bands. Summed over the polar modes, α is 1.57, and with a mean phonon of 47 meV the length √(ħ/2mω) is 8.5 Å. The polaron is bound by 75.2 meV, and its mass is 1.7. With the band's anisotropy, the coupling adds to the polaron's mass, to first order, as α = 1.77 would in a round band. The bands' mixing, which is left out, would make the polaron heavier. By direction and band, the masses run from about 0.25 to 2.6 or more, so one mass stands for them only roughly.", "Each band within 0.12 eV of an edge is calculated out to 0.4 Å⁻¹ from it, and interpolated smoothly between the calculated directions. The conductivity mass is from the carriers' mean squared speed in those bands, by Boltzmann's weights. Their kT is set to two fifths of the phonons' energy, so that a parabolic band's current would be carried at that energy.", "For the coupling and the range of masses, a band is taken as a parabola in each direction, which understates α and the polaron's mass where it flattens further out. Where it doesn't reach the phonons' energy, the parabola is fitted where it comes nearest to that, and is rough. In the coupling, a split-off band counts by its Boltzmann factor at 300 K, or is left out if it's over 0.04 eV away and flat in some direction. A polaron's mass is the conductivity mass times the factor that Feynman's whole solution gives for the ellipsoid that best fits its band."]}, "run_times": {"this_property": ["r²SCAN DFPT Γ-point phonons, permittivity and Born charges with their ground state (8 atoms, 54 k-points, further k-points of its own for the field's response): 20 s on 16 vCPUs (AMD EPYC).", "r²SCAN single point with band energies (8 atoms, 54 k-points, bands at 56 k-points): 11 s on 4 vCPUs (AMD EPYC).", "Together these used 6.1 vCPU-minutes."]}}